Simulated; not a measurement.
{"formula": "LiTlNbF6", "space_group": "P-31c", "property": "band gap", "method": {"name": "HSE06, without phonons or spin–orbit coupling", "program": "dft", "known_error": "In our one test on a magnet of a 4d or 5d metal HSE06's gap was about 2 eV wider than the measured one, and in 44 magnetic insulators of 3d metals it missed by 0.7 eV on average."}, "notes": ["Spin–orbit coupling, which is left out, may narrow this gap.", "In our tests on 202 insulators with thallium, it took 0.15 eV off the gap in the median, and up to 1.0.", "An atomic sphere holds only a third to three quarters of a 4d or 5d ion's spin.", "The remaining notes are on the crystal's structure and ground state.", "r²SCAN can choose the wrong magnetic order, or give one to a crystal that really has none."], "caution": "The crystal's structure or ground state is in some doubt; see the notes after the results.", "structure": {"cell": {"a": 5.408, "c": 11.929}, "sites": [["Li", "2c", "1/3", "2/3", 0.25], ["Tl", "2b", 0, 0, 0], ["Nb", "2d", "2/3", "1/3", 0.25], ["F", "12i", 0.0044, 0.3783, 0.661]], "relaxed_in": "r²SCAN", "starting_structure": "a calculated one from the Alexandria database"}, "values": {"band_gap_eV": 2.4, "gap_type": "direct", "valence_top_at": "M", "conduction_bottom_at": "M", "least_direct_gap_eV": 2.4, "band_gap_with_spin_orbit_eV": null, "sizes_of_the_largest_moments_within_atomic_spheres_μB": {"Nb": 0.5}}, "ground_state": {"method": "r²SCAN", "program": "dft", "energy_above_hull_meV_per_atom": 42, "band_gap_eV": 0.86, "band_gap_with_spin_orbit_eV": 0.82, "magnetic_order": "ferromagnetic", "kind_of_order_is_decided_in_this_method": false}, "notes_on_the_results": {"notes": ["Both edges belong to the majority spin.", "HSE06 with spin–orbit coupling isn't set up here for magnets. The change that the coupling makes in r²SCAN would leave a gap of 2.36 eV, but what it does to this partly filled shell there needn't hold in HSE06.", "The remaining notes are on the crystal's structure and ground state.", "The magnetic order is undecided, since the lowest states are too close to rank with confidence."]}, "run_times": {"this_property": ["HSE06 single point (18 atoms, 32 k-points, spin-polarised): 51 s on 16 vCPUs (Intel Xeon)."]}}